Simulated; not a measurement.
{"formula": "Ba6OSe3S2", "space_group": "C2/m", "property": "spin–orbit splittings at the band edges", "method": {"name": "r²SCAN with spin–orbit coupling", "program": "dft", "known_error": "In our tests on 11 semiconductors with no atom heavier than tellurium, r²SCAN's split-off energies were typically 5% under the measured ones (in Carrier and Wei, arXiv:cond-mat/0403409), while its gaps are usually too narrow, and its spin splittings have had only one test against measurement (Sakano et al., arXiv:1205.3005)."}, "notes": ["The bands, and so the gap, were made self-consistent with spin–orbit coupling, with no atom moved.", "The crystal has an inversion, which with time reversal keeps every level twofold, so no band's spins are split.", "Coordinates of k are in the reciprocal axes of the conventional cell.", "The remaining notes are on the crystal's structure and ground state.", "The gap in r²SCAN+rVV10 is typically 20 to 30% too narrow, by our tests."], "values": {"r²SCAN_gap_without_the_coupling_eV": 2.26, "r²SCAN_gap_with_the_coupling_eV": 2.16, "valence_top_at": "Γ", "conduction_bottom_at": "zone-boundary point k = (1, 0, 0)", "valence_spin_splitting_meV": 0, "valence_spin_splitting_coefficient_α_eV_Å": 0, "conduction_spin_splitting_meV": 0, "conduction_spin_splitting_coefficient_α_eV_Å": 0}, "structure": {"cell": {"a": 19.565, "b": 4.5, "c": 9.032, "beta": 103.54}, "sites": [["Ba", "4i", 0.1526, 0, 0.0807], ["Ba", "4i", 0.1689, 0, 0.5812], ["Ba", "4i", 0.4999, 0, 0.7749], ["O", "2a", 0, 0, 0], ["Se", "2c", 0, 0, 0.5], ["Se", "4i", 0.3305, 0, 0.1628], ["S", "4i", 0.3362, 0, 0.6701]], "relaxed_in": "r²SCAN+rVV10", "starting_structure": "a calculated one from the Alexandria database"}, "ground_state": {"method": "r²SCAN+rVV10", "program": "dft", "energy_above_hull_meV_per_atom": 81, "magnetic_order": "none"}, "notes_on_the_results": {"notes": ["Without the coupling, neither edge is a threefold level that lies clear of the other bands, so no split-off energy is given."]}, "run_times": {"this_property": ["r²SCAN single point, 2 runs (12 atoms): 11 s (24 k-points) and 27 s (108 k-points) on 4 vCPUs (AMD EPYC).", "r²SCAN single point with band energies, 2 runs (12 atoms, 24 k-points): 11 s (bands at 45 k-points) and 13 s (bands at 75 k-points) on 16 vCPUs (AMD EPYC).", "r²SCAN single point with band energies (12 atoms, 24 k-points, bands at 11 k-points): 15 s on 4 vCPUs (AMD EPYC).", "r²SCAN+SOC single point with band energies (12 atoms, 24 k-points, with a search for the band edges over many further k-points): 14 s on 16 vCPUs (AMD EPYC).", "Together these used 14 vCPU-minutes."]}}